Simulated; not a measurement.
{"formula": "Ge", "space_group": "Fd-3m", "property": "phonon-limited carrier mobility", "of": {"carriers": "electrons"}, "method": {"name": "An attempt at the Boltzmann equation with all phonons and electron–phonon matrix elements in PBEsol at the structure given", "program": "ABINIT 10.8.3"}, "caution": "Some of these results are doubtful; see the notes after them.", "values": {"drift_mobility_300K_cm2_per_V_s": null}, "structure": {"origin_choice": 2, "cell": {"a": 5.673}, "sites": [["Ge", "8a", 0.125, 0.125, 0.125]], "relaxed_in": "r²SCAN", "starting_structure": "a measured one from the Crystallography Open Database"}, "measured": ["The measured electron mass is 0.12 mₑ, a conductivity mass (quoted by Marsusi et al., arXiv:2209.13522, 2022).", "The measured electron mass is 0.081 mₑ, transverse (quoted by Harada et al., Scientific Reports, 2025).", "The measured static permittivity is about 16, at room temperature (quoted by Varma et al., Materials, 2026).", "The measured electron mobility is 3900 cm²/(V s) (quoted on the web site oreilly.com).", "A static permittivity can change greatly with temperature where a phonon is soft.", "Defects scatter too, so a real sample's value tends to lie below a perfect crystal's."], "ground_state": {"method": "r²SCAN", "program": "our DFT code", "energy_above_hull_meV_per_atom": 0, "magnetic_order": "none"}, "notes_on_the_results": {"notes": ["No value is given, since we calculate the scattering in PBEsol, in which this crystal's valence and conduction bands overlap or lie under 0.1 eV apart, or else meet once spin–orbit coupling is added.", "The remaining notes are on the crystal's structure and ground state.", "In r²SCAN, a gap as narrow as this crystal's is often half the real one, or less."], "on_the_method": {"known_error": "It leaves out defects, dopants, polarons and two-phonon scattering, and our tests, in which ten mobilities came out 0.7 to 3.2 times those measured, had no run that failed a check, as this one did."}}, "run_times": {"this_property": ["ABINIT, PBEsol search for band valleys with its ground state (2 atoms): 28 s on 32 vCPUs (AMD EPYC)."]}}